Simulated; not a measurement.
{"formula": "ZrP2O6F2", "space_group": "P-3m1", "property": "relaxed structure and formation energy", "method": {"name": "r²SCAN+rVV10", "program": "dft", "known_error": "On layered crystals in our tests, it missed measured formation enthalpies by 0.08 eV per atom and volumes by 1.9% on average. Its competing phases and elements may have used any of our builds. Put on one zero, their energies agreed within 0.13 meV per atom in nine of ten, but about one magnetic run in fifty ended in another state."}, "notes": ["The hull is built from a list of measured and predicted phases of these elements, in the same method. Most of those were relaxed by a learned potential and then loosely by DFT, which in a few left the potential's cell as it was.", "In our tests the cohesive energies of 22 transition metals missed by 0.4 eV per atom on average, and a compound carries its elements' errors in proportion.", "The gap in r²SCAN+rVV10 is typically 20 to 30% too narrow, by our tests."], "values": {"formation_energy_eV_per_atom": -2.984, "energy_above_hull_meV_per_atom": 0, "cohesive_energy_eV_per_atom": 5.89, "band_gap_eV": 4.8, "gap_is_direct": true, "least_direct_gap_eV": 4.8, "density_g_per_cm3": 3.24, "volume_Å3_per_atom": 13.39, "magnetic_order": "none", "dimensions_of_bonding": 2, "is_polar": false, "nearest_neighbours_Å": {"P–O": 1.51, "P–F": 1.55, "Zr–O": 2.07}, "neighbours": {"Zr": "6 O at 2.07 Å [ZrO₆ octahedron]", "P": "3 O at 1.51 Å and 1 F at 1.55 Å", "O": "1 P at 1.51 Å and 1 Zr at 2.07 Å (P–O–Zr 161°)", "F": "1 P at 1.55 Å"}, "lowest_mixture_of_other_formulas": [{"formula": "ZrP2O7", "space_group": "P2_1/c", "share_of_atoms": 0.727, "formation_energy_eV_per_atom": -2.881, "structure_is_by_analogy": true}, {"formula": "POF3", "space_group": "P-3m1", "share_of_atoms": 0.182, "formation_energy_eV_per_atom": -2.673, "structure_is_from": "Alexandria"}, {"formula": "ZrF4", "space_group": "P2_1/c", "share_of_atoms": 0.091, "formation_energy_eV_per_atom": -4.088, "structure_is_from": "the Materials Project"}], "energy_above_that_mixture_meV_per_atom": -30}, "structure": {"cell": {"a": 5.464, "c": 5.695}, "sites": [["Zr", "1a", 0, 0, 0], ["P", "2d", "1/3", "2/3", 0.2771], ["O", "6i", 0.1796, 0.8204, 0.2067], ["F", "2d", "1/3", "2/3", 0.549]], "relaxed_in": "r²SCAN+rVV10", "before_relaxation": {"source": "a calculated one from the Open Quantum Materials Database", "space_group": "P-3", "cell": {"a": 5.466, "c": 5.295}, "sites": [["Zr", "1a", 0, 0, 0], ["P", "2d", "1/3", "2/3", 0.2962], ["O", "6g", 0.1628, 0.3592, 0.2219], ["F", "2d", "1/3", "2/3", 0.5918]]}}, "notes_on_the_results": {"notes": ["DFT reaches this structure both by itself and after a learned potential has taken the relaxation's first steps. No distortion of lower symmetry was looked for, except any that an order of spins or orbitals brings, so the crystal may be unstable against one.", "The crystal's relaxation began in space group P-3 with 11 atoms in the primitive cell, and ended within 0.03 Å of the higher symmetry of space group P-3m1.", "Through its 6 O, Zr shares corners with 6 P. Through its 3 O and 1 F, P shares corners with 3 Zr.", "The strongest bonds, judged by their lengths, form layers, and the shortest contact between those is O–F at 3.07 Å.", "The formation energy is relative to ω-Zr (lower in r²SCAN+rVV10 than its usual form), black P (measured enthalpies usually start from red P or else from white P, which lies higher), O₂ molecules and F₂ molecules.", "No other structure of this formula was found to lie lower.", "No moments survive from a start with parallel spins.", "The band gap is direct, at Γ."]}, "run_times": {"relaxation_and_ground_state": ["The learned potential PET-MAD, first guess at the structure, which DFT may not use (11 atoms): 13 s on 4 vCPUs (AMD EPYC).", "r²SCAN+rVV10 single point, 2 runs (11 atoms, spin-polarised): 6 s (81 k-points) and 10 s (72 k-points) on 4 vCPUs (AMD EPYC).", "r²SCAN+rVV10 relaxation, 2 runs (11 atoms): 7 s (324 k-points, 2 steps) and 9 s (72 k-points, 10 steps) on 16 vCPUs (AMD EPYC).", "r²SCAN+rVV10 relaxation, 3 runs (11 atoms): from 7 s (72 k-points, 2 steps) to 14 s (4×4×4 k-mesh, 6 steps) on 4 vCPUs (AMD EPYC), summing to 32 s.", "r²SCAN+rVV10 single point with band energies (11 atoms, 72 k-points, bands at 90 k-points): 10 s on 16 vCPUs (AMD EPYC).", "r²SCAN+rVV10 single point with band energies (11 atoms, 72 k-points, bands at 4 k-points): 5 s on 4 vCPUs (AMD EPYC).", "Together these used 11 vCPU-minutes."]}}